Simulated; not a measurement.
{"formula": "RbCoBr3", "space_group": "P6_3/mmc", "property": "effective masses", "method": {"name": "r²SCAN+U+rVV10 without spin–orbit coupling or phonons, as the bare bands' conductivity masses, averaged over each edge's carriers at 300 K", "program": "The DFT code and BoltzTraP2 26.3.1"}, "notes": ["A carrier's mass is the harmonic mean over directions.", "The distance to the next band is the least at one k-point, among the states within 0.1 eV of the edge.", "The masses are averaged over magnetic domains.", "The moments are held in their order, which a real crystal may have lost at 300 K. Another order, even of nearly the same energy, can halve or double a heavy mass.", "These masses can depend strongly on the U, and with the same U two codes differed by a quarter in one of our tests. Real carriers in such a crystal may hop as small polarons, which are left out.", "The remaining notes are on the crystal's structure and ground state.", "In our tests on five chlorides and bromides, the gap in r²SCAN with a U was up to 1.5 eV too narrow.", "r²SCAN+U+rVV10 can choose the wrong magnetic order, or give one to a crystal that really has none."], "caution": "Some of these results are doubtful; see the notes after them.", "values": {"electron_mass_mₑ": 23, "electron_masses_by_direction_mₑ": {"in the ab plane": 21, "along c": 27}, "electron_density_of_states_mass_mₑ": 11, "effective_density_of_conduction_states_at_300_K_per_cm3": 9.5e+20, "distance_to_the_next_conduction_band_of_its_spin_eV": 0.0, "hole_mass_mₑ": 2.1, "hole_masses_by_direction_mₑ": {"in the ab plane": 1.8, "along c": 3.5}, "hole_density_of_states_mass_mₑ": 5.7, "effective_density_of_valence_states_at_300_K_per_cm3": 3.4e+20, "distance_to_the_next_valence_band_of_its_spin_eV": 0.0}, "structure": {"cell": {"a": 7.347, "c": 6.195}, "sites": [["Rb", "2c", "1/3", "2/3", 0.25], ["Co", "2a", 0, 0, 0], ["Br", "6h", 0.836, 0.672, 0.25]], "relaxed_in": "r²SCAN+U+rVV10 (U = 2.3 eV on Co)", "starting_structure": "a calculated one from the Materials Project"}, "ground_state": {"method": "r²SCAN+U+rVV10", "program": "dft", "energy_above_hull_meV_per_atom": 4, "magnetic_order": "antiferromagnetic"}, "notes_on_the_results": {"notes": ["The magnetic cell is twice as large as the crystal's primitive cell. That folds the bands, so the next band can be the same one, brought from another wavevector."], "on_the_method": {"known_error": "We have no test on magnets or on bands as narrow as its electrons', whose masses depend strongly on the functional and the U, and whose real carriers often hop as small polarons."}}, "run_times": {"this_property": ["r²SCAN+U+rVV10 single point with band energies, 6 runs (20 atoms, 108 k-points, spin-polarised): from 37 s (bands at 27 k-points) to 2.0 min (bands at 320 k-points) on 16 vCPUs (Intel Xeon), summing to 7.6 min.", "BoltzTraP2, band interpolation and Boltzmann transport (20 atoms, 20 bands, 479 irreducible k-points): 10 s on 4 vCPUs (AMD EPYC).", "Together these used 2.0 vCPU-hours."]}}